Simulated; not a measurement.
{"formula": "(NH4)2CrO4", "space_group": "C2/m", "property": "effective masses", "method": {"name": "r²SCAN+rVV10 without spin–orbit coupling or phonons, as the bare bands' conductivity masses, averaged over each edge's carriers at 300 K", "program": "The DFT code and BoltzTraP2 26.3.1"}, "notes": ["A carrier's mass is the harmonic mean over directions.", "The distance to the next band is the least at one k-point, among the states within 0.1 eV of the edge.", "A density-of-states mass gives the effective density of states at 300 K, and can lie under the conductivity mass where a band isn't parabolic.", "Coordinates of k are in the reciprocal axes of the conventional cell.", "The remaining notes are on the crystal's structure and ground state.", "In a chromate or an alkali metal's vanadate, the gap in r²SCAN+rVV10 can be too wide, as four were by 15 to 23% in our tests."], "values": {"electron_mass_mₑ": 3.7, "electron_masses_by_direction_mₑ": {"at 5° from a": 2.7, "along b": 4.1, "at 5° from the normal to the ab plane": 5.0}, "electron_density_of_states_mass_mₑ": 3.2, "effective_density_of_conduction_states_at_300_K_per_cm3": 1.5e+20, "conduction_bottom_at": "Γ", "distance_to_the_next_conduction_band_eV": 0.1, "hole_mass_mₑ": 6.0, "hole_masses_by_direction_mₑ": {"at 9° from the normal to the bc plane": 4.3, "along b": 6.2, "at 9° from c": 9.5}, "hole_density_of_states_mass_mₑ": 4.9, "effective_density_of_valence_states_at_300_K_per_cm3": 2.8e+20, "valence_top_at": "zone-boundary point k = (1, 0, −0.5)", "distance_to_the_next_valence_band_eV": 0.07}, "structure": {"cell": {"a": 12.106, "b": 6.208, "c": 7.483, "beta": 115.29}, "sites": [["N", "4i", 0.0031, 0, 0.2484], ["N", "4i", 0.3322, 0, 0.2646], ["H", "4i", 0.0718, 0, 0.7184], ["H", "4i", 0.0823, 0, 0.3793], ["H", "4i", 0.3555, 0, 0.4152], ["H", "4i", 0.4119, 0, 0.2461], ["H", "8j", -0.0009, 0.1342, 0.1657], ["H", "8j", 0.221, 0.368, 0.8027], ["Cr", "4i", 0.3342, 0, 0.7886], ["O", "4i", 0.1888, 0, 0.6296], ["O", "4i", 0.4222, 0, 0.6714], ["O", "8j", 0.1383, 0.2845, 0.0733]], "relaxed_in": "r²SCAN+rVV10", "starting_structure": "a measured one from the Crystallography Open Database"}, "ground_state": {"method": "r²SCAN+rVV10", "program": "dft", "energy_above_hull_meV_per_atom": 95, "magnetic_order": "none"}, "notes_on_the_results": {"on_the_method": {"known_error": "We have no test on crystals of molecules or on bands as narrow as its electrons' and holes', whose masses depend strongly on the functional, and whose real carriers often hop as small polarons."}}, "run_times": {"this_property": ["r²SCAN+rVV10 single point with band energies, 5 runs (30 atoms, 36 k-points): from 8 s (bands at 5 k-points) to 34 s (bands at 320 k-points) on 16 vCPUs (Intel Xeon), summing to 95 s.", "BoltzTraP2, band interpolation and Boltzmann transport (30 atoms, 10 bands, 323 irreducible k-points): 11 s on 4 vCPUs (Intel Xeon).", "Together these used 26 vCPU-minutes."]}}